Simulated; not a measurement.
{"formula": "C13H16N4OS", "space_group": "P-1", "property": "refractive index and optical absorption", "method": {"name": "r²SCAN+rVV10 by independent particles, moved to HSE06's gap, without excitons, local fields, phonons or spin–orbit coupling", "program": "dft", "known_error": "In our tests on three crystals of molecules or rare-gas atoms the refractive index was 6 to 9% too high, partly because their relaxed cells are denser than the measured ones."}, "notes": ["Local fields, which are strong in a molecule or a molecular ion, would lower the index most along its bonds, and can halve the birefringence, though they hardly changed a carbonate's.", "The onsets rest on HSE06's gap, which is too narrow in such crystals, and leave out excitons, which lower a real edge and so take back much of that error, or reverse it. In our two tests, that gap lay 0.3 and 0.4 eV above the measured edge of absorption.", "Coordinates of k are in the reciprocal axes of the conventional cell.", "The remaining notes are on the crystal's structure and ground state.", "In a crystal of molecules, the gap in r²SCAN+rVV10 was typically 35 to 45% narrower than by G₀W₀ in our tests."], "values": {"refractive_index_at_long_wavelengths": 1.79, "electronic_permittivity": 3.22, "refractive_index_at_589_nm": 1.85, "refractive_index_at_589_nm_by_polarisation": {"at 29° from a": 1.69, "at 23° from b": 1.83, "at 14° from c": 2.01}, "birefringence_at_long_wavelengths": 0.275, "birefringence_at_589_nm": 0.324, "abbe_number": 17, "onset_of_direct_absorption_at_1_per_μm_eV": 3.32, "onset_above_band_gap_eV": 0.19, "onset_of_direct_absorption_at_10_per_μm_eV": 3.84, "direct_absorption_at_589_nm_per_μm": 0, "efficiency_of_an_ideal_solar_cell_0.5_μm_thick_by_direct_absorption_percent": 2.3}, "structure": {"cell": {"a": 5.072, "b": 9.552, "c": 13.758, "alpha": 89.93, "beta": 102.91, "gamma": 95.16}, "sites": [["C", "2i", 0.0182, 0.1641, 0.3839], ["C", "2i", 0.0459, 0.7628, 0.9362], ["C", "2i", 0.1064, 0.2483, 0.88], ["C", "2i", 0.1045, 0.8491, 0.1069], ["C", "2i", 0.12, 0.7769, 0.8402], ["C", "2i", 0.1684, 0.3352, 0.0488], ["C", "2i", 0.1516, 0.6262, 0.6252], ["C", "2i", 0.1783, 0.8531, 0.0164], ["C", "2i", 0.2411, 0.3398, 0.9565], ["C", "2i", 0.2236, 0.4878, 0.6658], ["C", "2i", 0.3539, 0.8778, 0.8301], ["C", "2i", 0.4328, 0.4251, 0.6191], ["C", "2i", 0.5118, 0.2874, 0.6674], ["H", "2i", 0.0374, 0.4159, 0.6535], ["H", "2i", 0.0974, 0.8736, 0.4794], ["H", "2i", 0.1664, 0.2517, 0.8091], ["H", "2i", 0.2057, 0.9211, 0.1673], ["H", "2i", 0.2369, 0.4005, 0.1823], ["H", "2i", 0.2961, 0.9855, 0.8298], ["H", "2i", 0.2969, 0.4995, 0.7467], ["H", "2i", 0.339, 0.9296, 0.0058], ["H", "2i", 0.3373, 0.2083, 0.6573], ["H", "2i", 0.3535, 0.4096, 0.539], ["H", "2i", 0.4064, 0.4141, 0.9464], ["H", "2i", 0.3357, 0.7559, 0.3654], ["H", "2i", 0.4213, 0.8605, 0.7618], ["H", "2i", 0.3881, 0.4991, 0.3728], ["H", "2i", 0.4041, 0.6975, 0.2525], ["H", "2i", 0.5241, 0.8683, 0.8934], ["O", "2i", 0.3105, 0.4228, 0.1216], ["N", "2i", 0.0272, 0.302, 0.2333], ["N", "2i", 0.0337, 0.7198, 0.6745], ["N", "2i", 0.0781, 0.8053, 0.5361], ["N", "2i", 0.1845, 0.6785, 0.5407], ["S", "2i", 0.1707, 0.0239, 0.3595]], "relaxed_in": "r²SCAN+rVV10", "starting_structure": "a measured one from the Crystallography Open Database"}, "ground_state": {"method": "r²SCAN+rVV10", "program": "dft", "energy_above_hull_meV_per_atom": 213, "magnetic_order": "none"}, "notes_on_the_results": {"notes": ["Every transition is moved up by 0.78 eV, which makes the least direct gap 3.15 eV, as in HSE06. That is also its band gap, to within 0.02 eV.", "The transition across r²SCAN+rVV10's least direct gap, at the zone-boundary point k = (0, 0, 0.5), is weak: its Kane energy 2|p|²/m is 0.03 eV, as a mean over polarisations. The first transition at that point whose mean Kane energy is 1 eV or more lies 1.89 eV higher.", "Some polarisation reaches 1 per μm at 3.15 eV, and each has done so by 3.96 eV. But they don't all reach it at once until 4.82 eV.", "Up to 10 eV, the mean ε₂, smoothed by 0.1 eV, has peaks of 1.8 at 4.0 eV, 3.3 at 4.8 eV, 1.9 at 6.7 eV and 1.9 at 8.5 eV.", "Sunlight (AM1.5G) offers 1.2 mA/cm² above the band gap of 3.14 eV, of which a film 500 nm thick on a mirror, with no reflection at its front, absorbs 0.9. With only the radiative loss of a perfect absorber with that gap, a film's efficiency would be 2.3%.", "The remaining notes are on the crystal's structure and ground state.", "Its volume ends 8% smaller than in the measured structure from which it began. The calculation leaves out thermal and zero-point expansion."]}, "run_times": {"this_property": ["HSE06 single point with band energies (70 atoms, 20 k-points, bands at 6 k-points): 1.7 min on 32 vCPUs (Intel Xeon).", "r²SCAN+rVV10 single point with independent-particle optics (70 atoms, 30 k-points, 262 bands, k·p interpolation between the k-points): 91 s on 16 vCPUs (Intel Xeon).", "r²SCAN+rVV10 single point with independent-particle optics (70 atoms, 30 k-points, 1 k-point for the optics, 89 empty bands): 79 s on 16 vCPUs (Intel Xeon).", "Together these used 99 vCPU-minutes."]}}